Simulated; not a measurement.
{"formula": "TaPt3", "space_group": "P2_1/m", "property": "relaxed structure and ground state", "method": {"name": "RPBE", "program": "dft", "in_general": "The crystal is relaxed with density functional theory in a plane-wave PAW code, using RPBE, a GGA functional, with spin. DFT starts from a learned potential's guess (PET-MAD or PET-OMat) where that lies near the starting structure, and from the starting structure too where the guess goes far. A few collinear magnetic orders are tried wherever a moment survives, and the relaxation keeps the starting symmetry unless such an order lowers it. All this is at 0 K, for perfectly ordered crystals, without zero-point energy, spin–orbit coupling, a Hubbard U or long-range dispersion forces."}, "values": {"volume_Å3_per_atom": 16.17, "density_g_per_cm3": 19.68, "formation_energy_eV_per_atom": -0.713, "band_gap_eV": 0.0, "magnetic_order": "none"}, "structure": {"cell": {"a": 4.954, "b": 5.63, "c": 9.435, "beta": 100.61}, "sites": [["Ta", "2e", 0.121, 0.25, 0.3779], ["Ta", "2e", 0.2875, 0.25, 0.8728], ["Pt", "2e", 0.7077, 0.25, 0.1284], ["Pt", "2e", 0.8931, 0.25, 0.6245], ["Pt", "4f", 0.2087, 0.0013, 0.1227], ["Pt", "4f", 0.3801, -0.0013, 0.6257]], "relaxed_in": "RPBE", "starting_structure": "a measured one from the Crystallography Open Database", "before_relaxation": {"space_group": "P2_1/m", "cell": {"a": 4.869, "b": 5.537, "c": 9.267, "beta": 100.59}, "sites": [["Ta", "2e", 0.125, 0.25, 0.375], ["Ta", "2e", 0.2917, 0.25, 0.875], ["Pt", "2e", 0.7083, 0.25, 0.125], ["Pt", "2e", 0.875, 0.25, 0.625], ["Pt", "4f", 0.2083, 0, 0.125], ["Pt", "4f", 0.375, 0, 0.625]]}}, "measured": ["Measured at an unlisted temperature: a = 4.869 Å, b = 5.537 Å, c = 9.267 Å and β = 100.59° (Transactions of the Metallurgical Society of AIME 233, 855, 1965; COD 1523695). The relaxed volume is 5.3% larger. In the measured cell, the relaxed fractional coordinates put every atom within 0.09 Å of its measured place."], "notes_on_the_results": {"notes": ["Relaxed TaPt₃: space group P2_1/m, 16 atoms in the primitive cell, 16.17 Å³ per atom, 19.68 g/cm³", "Neighbours: Ta1 has 12 Pt at 2.77 to 2.89 Å [anticuboctahedron]. Ta2 has 12 Pt at 2.76 to 2.88 Å [cuboctahedron]. Pt1 has 8 Pt at 2.81 to 2.86 Å and 4 Ta (3 at 2.82 and 1 at 2.88 Å) [cuboctahedron]. Pt2 has 4 Ta (1 at 2.76, 1 at 2.77 and 2 at 2.82 Å) and 8 Pt at 2.80 to 2.91 Å [anticuboctahedron]. Pt3 has 8 Pt at 2.80 to 2.90 Å and 4 Ta at 2.83 to 2.89 Å [cuboctahedron]. Pt4 has 8 Pt at 2.80 to 2.91 Å and 4 Ta (1 at 2.83, 2 at 2.84 and 1 at 2.85 Å) [anticuboctahedron]. The shortest Ta–Ta distance is 3.96 Å.", "Formation energy: −0.713 eV per atom, from bcc Ta (space group Im-3m) and fcc Pt (space group Fm-3m).", "Magnetism: no moments. No lower state came from starting with parallel or opposed spins.", "Band gap (RPBE): none, so it is a metal. The density of states at the Fermi level, averaged over about 0.1 eV, is 0.37 per eV per atom."]}, "run_times": {"this_calculation": ["The learned potential PET-MAD, first guess at the structure, which DFT may not use (16 atoms): 11 s on 4 vCPUs (AMD EPYC).", "RPBE single point, 3 runs (16 atoms): from 14 s (120 k-points, light settings) to 18 s (36 k-points, spin-polarised) on 4 vCPUs (Intel Xeon), summing to 49 s.", "RPBE single point, 9 runs: from 6 s (16 atoms, 120 k-points, spin-polarised, light settings) to 19 s (32 atoms, 70 k-points, spin-polarised, light settings) on 16 vCPUs, summing to 1.8 min.", "RPBE relaxation (16 atoms, 168 k-points, 6 steps): 35 s on 16 vCPUs (Intel Xeon).", "RPBE single point with band energies (16 atoms, 192 k-points, bands at 267 k-points): 16 s on 16 vCPUs (AMD EPYC).", "Together these used 46 vCPU-minutes."]}}